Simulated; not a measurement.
{"formula": "CdS2O3·2H2O", "space_group": "P2_1/c", "property": "lattice thermal conductivity", "of": {"temperature_K": 300}, "method": {"name": "the phonons' Boltzmann equation with three-phonon, four-phonon and isotope scattering, and wave-like tunnelling between branches, on forces from r²SCAN+rVV10", "program": "The DFT code, phono3py 4.13 and FourPhonon 1.3, with our own scripts for the force constants", "known_error": "In our tests near 300 K, some in PBEsol, crystals that were too anharmonic for this method or had imaginary modes came out at 0.3 to 4 times the measured value."}, "notes": ["An element's sites are numbered in the order in which the structure lists them.", "Wavevectors q are in the reciprocal axes of the conventional cell.", "The remaining notes are on the crystal's structure and ground state.", "The gap in r²SCAN+rVV10 is typically 20 to 30% too narrow, by our tests."], "caution": "Some of these results are doubtful; see the notes after them.", "values": {"conductivity_W_per_m_K": null}, "structure": {"cell": {"a": 5.598, "b": 7.082, "c": 14.014, "beta": 101.51}, "sites": [["Cd", "4e", 0.1286, 0.172, 0.181], ["H", "4e", 0.2472, 0.1649, 0.9818], ["H", "4e", 0.2221, 0.627, 0.4943], ["H", "4e", 0.326, 0.139, 0.5335], ["H", "4e", 0.3826, 0.6398, 0.4164], ["S", "4e", -0.008, 0.5298, 0.1669], ["S", "4e", 0.3039, 0.6818, 0.1601], ["O", "4e", 0.2146, 0.6312, 0.6214], ["O", "4e", 0.2274, 0.5894, 0.4274], ["O", "4e", 0.2979, 0.2274, 0.0444], ["O", "4e", 0.4256, 0.5844, 0.092], ["O", "4e", 0.4516, 0.6998, 0.2589]], "relaxed_in": "r²SCAN+rVV10", "starting_structure": "a measured one from the Crystallography Open Database"}, "ground_state": {"method": "r²SCAN+rVV10", "program": "dft", "energy_above_hull_meV_per_atom": 39, "magnetic_order": "none"}, "notes_on_the_results": {"notes": ["The conductivity isn't settled, since the calculation gives its phonons a mean width of 44.6% of their frequencies, counting none as over 100%, which is too wide for the method, whose limit is 8%. That width may be the method's error, since the crystal has stiff bonds, with phonons up to 3638 cm⁻¹, and where such bonds swing, as in a molecular ion, this method can overstate four-phonon scattering. Without four-phonon scattering, whose calculated rates are unsure once they are so high, the mean width would be 5.7%. The fitted force constants give no imaginary phonon.", "Much of the heat would pass by tunnelling between modes, which this method overestimates in a crystal of weakly bound layers, chains or molecules. The solution itself came to 1.28 W/(m K), as a mean over directions. That and the figures below may be far off, and count as no values. In our tests, crystals that were too anharmonic mostly came out at 0.4 to 0.9 times their measured conductivities, but CuI at 4 times. The force constants were fitted to the forces in 70 randomly displaced supercells, with Born charges found by perturbation theory with r²SCAN.", "By direction, the solution came to 1.02 W/(m K) along a, 1.48 along b and 1.36 along c. The lowest isn't settled, since much of it is tunnelling between modes, which this method overestimates across weakly bound layers or chains.", "The heat capacity is 2.18 MJ/(m³ K). In displacements as large as classical thermal motion's, the cubic forces are 17% of the harmonic ones. The strongest bonds set that figure, which says little of a loosely held atom. Over all the modes, most of which carry little heat, the phonons' widths are on average 44.6% of their frequencies, and would be 5.7% without four-phonon scattering. Four-phonon collisions make 63% of the scattering of those that carry the heat.", "Half of the heat is carried by phonons below 35 cm⁻¹, and nine tenths below 89, in a spectrum that reaches 3638 and whose widest gap runs from 1640 to 3439. Half is carried by free paths of over 4.0 nm, in modes that hold 0.44% of the heat capacity. Half is carried by phonons that are faster than 1.8 km/s, and half by those that live longer than 2.1 ps. These medians follow whichever modes still carry the heat, so more scattering can raise them.", "By frequency, in steps of 20 cm⁻¹ from zero, the shares of the heat are 14, 46, 25, 5, 1, 1, 1, 1 and 2%, with 4% above 180. By branch, counted from the lowest at each wavevector, the first 6 carry 24, 24, 17, 8, 12 and 2%, and the other 138 together 14%.", "These are the 8 modes with the largest shares of the heat on this mesh of 105 wavevectors, each with its number of equivalent wavevectors, its frequency, speed and lifetime, and their joint share: branch 3 at q = (1/7, 0, 0), ×2, 35 cm⁻¹, 3.5 km/s, 5.0 ps, 9.6%; branch 2 at q = (1/7, 1/5, 0), ×4, 35 cm⁻¹, 2.5 km/s, 4.5 ps, 8.0%; branch 1 at q = (0, 1/5, 0), ×2, 17 cm⁻¹, 1.8 km/s, 11 ps, 6.2%; branch 2 at q = (1/7, 1/5, −1/3), ×4, 37 cm⁻¹, 2.3 km/s, 3.1 ps, 4.1%; branch 1 at q = (0, 1/5, 1/3), ×4, 22 cm⁻¹, 1.6 km/s, 5.4 ps, 4.0%; branch 1 at q = (1/7, 0, 0), ×2, 15 cm⁻¹, 1.6 km/s, 8.7 ps, 3.6%; branch 5 at q = (1/7, 0, −1/3), ×2, 43 cm⁻¹, 3.6 km/s, 1.8 ps, 3.5%; branch 2 at q = (1/7, 0, 0), ×2, 16 cm⁻¹, 2.0 km/s, 3.5 ps, 2.2%. The modes nearest Γ also stand for the longer waves that the mesh misses, so their shares, and those of the lowest frequencies, depend on the mesh. The four-phonon rates are sampled at random, so the lifetime and share of a mode that is scattered mostly that way can be far off.", "It would be 36% higher without four-phonon scattering, the same with one isotope of each element, and the same by relaxation times, which treat every collision as resisting the flow. Tunnelling between modes gives 87% of it, or 1.1 W/(m K), which is left out of the shares of the heat above. Our own correction for the longest sound waves, which phono3py's mesh samples poorly, gives 3% of the conductivity. In grains of 100 nm, whose walls scatter every phonon, it is 1.27 W/(m K), or 99% as much. That includes 1.1 W/(m K) of tunnelling, which was calculated again with the walls' scattering added to the modes' widths. Of the heat in those grains, tunnelling aside, half is carried below 37 cm⁻¹ and nine tenths below 98, and the lowest three branches carry 63%. Tunnelling isn't calculated again for the mean values without four-phonon scattering and with one isotope of each element, but is held at 1.1 W/(m K).", "By the fitted force constants, the lowest optical mode at Γ is 29 cm⁻¹, moving the atoms mostly along a, with 49% of its kinetic energy on Cd, 27% on O and 23% on S (12% on S2 and 11% on S1); and the lowest mode of the waves that double the cell, at q = (0, 0, 1/2), is 19 cm⁻¹, with 45% of its kinetic energy on Cd, 29% on O and 24% on S (12% on S2 and 12% on S1). Under 40 cm⁻¹ the fit can be off by tens of cm⁻¹, and can hide a weak instability. A mode can be low because its atoms are heavy, so these shares needn't show which atom is held most loosely.", "At 300 K its phonons are strongly damped. Heat then also shifts their frequencies, which is left out, and can change the value by a third or more. The widths and the four-phonon share may be too high, and the conductivity too low, since the crystal has stiff bonds, with phonons up to 3638 cm⁻¹, and where such bonds swing, as in a molecular ion, this method can overstate four-phonon scattering. Hydrogen's zero-point motion is large, and its effect on the force constants is left out. In our test, r²SCAN gave LiH 1.5 times its measured conductivity, and NaH 3 times a pressed pellet's.", "In its harmonic spectrum, by frozen waves, a mode at Γ or on the zone's boundary is too soft, beside the calculation's noise, to be sure of its frequency or that it's real."]}, "run_times": {"this_property": ["Drawing of randomly displaced supercells: 10 s on 4 vCPUs (AMD EPYC).", "r²SCAN+rVV10 single point, 74 runs: from 9 s (144 atoms, 2 k-points) to 1.8 min (240 atoms, 6 k-points) on 16 vCPUs, summing to 35 min.", "r²SCAN DFPT permittivity and Born charges with their ground state (48 atoms, 24 k-points, further k-points of its own for the field's response): 52 s on 16 vCPUs (Intel Xeon).", "phono3py and FourPhonon, phonon Boltzmann transport with three-phonon scattering and randomly sampled four-phonon processes, after a fit of force constants to given forces (48 atoms, 105 three-phonon q-points): 25 min on 16 vCPUs (AMD EPYC).", "Together these used 16 vCPU-hours."]}}